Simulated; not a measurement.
{"material": "amorphous Zr₀.₈La₀.₂O₁.₉ on monolayer WSe₂", "family": "amorphous insulators on monolayer channels", "design": {"channel": "WSe2", "host": "Zr", "guest": "La", "share": 0.2, "nitrogen": 0}, "what": "one periodic stack of amorphous Zr₀.₈La₀.₂O₁.₉ and monolayer WSe₂, with two interfaces", "formula": "La8W12Zr32H8O80Se24", "method": "A stack is periodic, with one perfect trigonal prismatic sheet of 12 formula units between the two faces of a film of the insulator. The film was melted and quenched alone by the learned potential PET-MAD, with every mass set to 25 u, and four hydrogens on each face, which extra anions balance (two H₂O in an oxide). Restraints kept it within 21 Å, the anions apart, and each hydrogen on an anion near its face. That potential, with D3's dispersion, laid the sheet on the film and set the stack's height. Then r²SCAN+rVV10 relaxed its atoms for up to about eight steps at Γ, and r²SCAN at one other k-point lined up the sheet and the film's middle by the potentials at their atoms. The insulator's edges are medians over 6 cells of the glass alone, which PET-MAD quenched and r²SCAN relaxed. They are from PBE0 with 1/ε∞ of exact exchange, in one snapshot of PET-MAD's zero-point and 300 K vibrations. The sheet is cut from the 2H crystal, as r²SCAN+rVV10 relaxes that. Its edges are the free sheet's in HSE06, each moved as spin–orbit coupling moves r²SCAN's. The code is our DFT code, but for the crystal, the spin–orbit shifts and the glass's ε∞, which are VASP's.", "check_against_measurements": {"summary": "This method failed its check, against 20 barriers for holes by photoemission on MoS₂ and WS₂ of one or more layers. A change of insulator was 1.31 eV off (root mean square), where 0.5 was allowed and predicting no change gives 1.28. The values were 1.0 eV off, and the worst, one each of TiO₂ and ZnO, 2.5 eV. Three changes of channel on silica were 0.95 eV off, against 0.57. Six conduction edges by internal photoemission were from 0.4 eV too low to 1.4 eV too high. These figures are from before hydrogen was tethered to the anions in the melt. The channel's gap, which the barrier for electrons subtracts, is unchecked, as are the density, the permittivity and the bonds.", "properties": {}}, "caveats": ["The barriers rest on the dipoles of the film's faces, which the potential and the assumed amount of hydrogen set, and the standard errors leave that out. The potential feels no long-range field, and nothing keeps a film unpolarised. So a stack's barriers are for the film's middle, between faces whose own can differ by 2 eV. An insulator that is grown on a sheet may meet it quite differently, and its screening of the sheet's gap isn't included.", "A stack has a gap if r²SCAN gives it over 0.3 eV at its one k-point. The others are averaged in, and the mean is unsound if they are the majority.", "By our own rule, a cell is partly crystallised if its cations' strongest Bragg peak is over half a perfect crystal's. Glassy ones have 0.15 to 0.4 of it, and some lie between.", "The hybrid's gaps of these glasses can miss those of real films by about 2 eV either way. Silica's is 9.9 eV against a measured 8.9 (Afanas'ev and Stesmans, 2000).", "The quick quench leaves defects in some films, such as molecules of water, or silicon with under four anions."], "this_stack": {"electron_barrier_ev": 1.975, "hole_barrier_ev": 1.97, "r2scan_gap_at_one_k_point_ev": 2.201}, "mean_of_all_stacks": {"electron_barrier_ev": 1.833, "hole_barrier_ev": 2.112, "percent_with_a_gap": 100.0}, "partly_crystallised": false, "strongest_bragg_peak_of_the_cations": 0.229, "closest_pair_across_without_hydrogen": {"atoms": "Se–O", "angstrom": 2.95}, "hydrogens_on_no_anion": 0, "oxygens_with_two_or_more_hydrogens": 0, "quench_ps": 14.1, "structure_from_learned_potential": {"lattice_angstrom": [[11.424, 0.0, 0.0], [-5.712, 9.894, 0.0], [0.0, 0.0, 23.388]], "sites_fractional": [["W", 0.1749, 0.6873, 0.0514], ["Se", 0.8418, 0.3548, 0.9795], ["Se", 0.842, 0.3536, 0.1223], ["W", 0.3424, 0.0207, 0.0515], ["Se", 0.0089, 0.6865, 0.9796], ["Se", 0.0089, 0.6881, 0.1225], ["W", 0.1763, 0.1881, 0.0516], ["Se", 0.8416, 0.8534, 0.9798], ["Se", 0.8451, 0.8556, 0.1212], ["W", 0.3422, 0.5218, 0.0528], ["Se", 0.01, 0.1881, 0.9799], ["Se", 0.0082, 0.1877, 0.1212], ["W", 0.5081, 0.8546, 0.0519], ["Se", 0.1772, 0.5214, 0.9806], ["Se", 0.1738, 0.5206, 0.1228], ["W", 0.5085, 0.3552, 0.0533], ["Se", 0.1768, 0.0219, 0.98], ["Se", 0.1763, 0.0204, 0.1219], ["W", 0.6753, 0.6882, 0.0521], ["Se", 0.3437, 0.3567, 0.9818], ["Se", 0.3407, 0.3539, 0.124], ["W", 0.8419, 0.0214, 0.0505], ["Se", 0.5078, 0.6879, 0.9817], ["Se", 0.5099, 0.6894, 0.1236], ["W", 0.675, 0.1886, 0.0508], ["Se", 0.3423, 0.8541, 0.9801], ["Se", 0.3412, 0.8539, 0.1231], ["W", 0.8429, 0.5212, 0.0517], ["Se", 0.5078, 0.1906, 0.9817], ["Se", 0.509, 0.1868, 0.123], ["W", 0.0102, 0.8537, 0.0506], ["Se", 0.6751, 0.5211, 0.9822], ["Se", 0.677, 0.5225, 0.1235], ["W", 0.0087, 0.3551, 0.0508], ["Se", 0.6742, 0.0208, 0.9801], ["Se", 0.6755, 0.0228, 0.1211], ["O", 0.7402, 0.9243, 0.2252], ["La", 0.7966, 0.7117, 0.8225], ["O", 0.0621, 0.6675, 0.6498], ["O", 0.4105, 0.7997, 0.5362], ["O", 0.3283, 0.0314, 0.3554], ["O", 0.7087, 0.6116, 0.739], ["O", 0.7334, 0.7312, 0.5435], ["O", 0.2067, 0.8666, 0.4594], ["O", 0.3778, 0.4449, 0.3809], ["O", 0.5925, 0.9335, 0.4539], ["Zr", 0.1916, 0.0165, 0.4168], ["O", 0.3623, 0.0016, 0.643], ["La", 0.797, 0.3737, 0.8116], ["O", 0.4714, 0.613, 0.5108], ["Zr", 0.1063, 0.5053, 0.6473], ["O", 0.1032, 0.3469, 0.588], ["O", 0.7839, 0.8948, 0.4566], ["O", 0.6228, 0.8188, 0.6931], ["O", 0.1836, 0.3705, 0.4824], ["La", 0.8473, 0.1655, 0.5838], ["O", 0.5779, 0.332, 0.371], ["O", 0.9108, 0.3745, 0.6949], ["O", 0.0865, 0.161, 0.7644], ["Zr", 0.1681, 0.971, 0.6237], ["Zr", 0.9797, 0.0089, 0.7006], ["O", 0.9466, 0.2318, 0.2605], ["O", 0.1615, 0.4065, 0.7067], ["Zr", 0.3994, 0.8934, 0.4659], ["Zr", 0.4747, 0.1588, 0.5731], ["O", 0.918, 0.6586, 0.4932], ["Zr", 0.3587, 0.6279, 0.3695], ["O", 0.6555, 0.2882, 0.7324], ["O", 0.902, 0.8504, 0.6488], ["O", 0.6625, 0.9309, 0.583], ["O", 0.8873, 0.419, 0.591], ["O", 0.2202, 0.1751, 0.4602], ["O", 0.7849, 0.6377, 0.3546], ["O", 0.8054, 0.1663, 0.7905], ["O", 0.7982, 0.1937, 0.4912], ["O", 0.9188, 0.6055, 0.8032], ["O", 0.4815, 0.0899, 0.4937], ["O", 0.1055, 0.5984, 0.5345], ["Zr", 0.5428, 0.1801, 0.3132], ["O", 0.2965, 0.5948, 0.6121], ["Zr", 0.9726, 0.7217, 0.3093], ["O", 0.6237, 0.5054, 0.4631], ["O", 0.1679, 0.4568, 0.3596], ["Zr", 0.3208, 0.8508, 0.3085], ["O", 0.1589, 0.871, 0.2701], ["Zr", 0.9038, 0.0315, 0.2709], ["O", 0.3305, 0.0022, 0.7811], ["O", 0.5284, 0.9879, 0.7351], ["La", 0.3471, 0.3805, 0.6692], ["O", 0.988, 0.8857, 0.422], ["O", 0.0973, 0.7068, 0.3619], ["O", 0.5394, 0.5769, 0.6288], ["O", 0.8407, 0.9007, 0.7636], ["Zr", 0.9809, 0.271, 0.7465], ["Zr", 0.2492, 0.5459, 0.7852], ["O", 0.9272, 0.875, 0.306], ["O", 0.5728, 0.6101, 0.8608], ["O", 0.9249, 0.4662, 0.4219], ["La", 0.7046, 0.3312, 0.4595], ["O", 0.5808, 0.6939, 0.3735], ["O", 0.4892, 0.999, 0.2776], ["Zr", 0.7901, 0.82, 0.3762], ["Zr", 0.0701, 0.6448, 0.4508], ["O", 0.7623, 0.5554, 0.6197], ["Zr", 0.7758, 0.0859, 0.4207], ["O", 0.2989, 0.4716, 0.8533], ["Zr", 0.5702, 0.5144, 0.5502], ["O", 0.5932, 0.8762, 0.822], ["Zr", 0.4449, 0.9193, 0.8173], ["O", 0.2422, 0.6598, 0.7123], ["O", 0.1597, 0.1325, 0.3508], ["O", 0.4014, 0.5072, 0.7541], ["O", 0.0825, 0.0902, 0.2333], ["O", 0.9204, 0.5536, 0.2644], ["O", 0.1341, 0.1317, 0.6373], ["O", 0.3741, 0.2449, 0.7487], ["O", 0.6072, 0.3494, 0.5484], ["O", 0.051, 0.8386, 0.5657], ["La", 0.4475, 0.8198, 0.643], ["O", 0.3248, 0.6804, 0.294], ["Zr", 0.6125, 0.8175, 0.5155], ["O", 0.8691, 0.1025, 0.6885], ["Zr", 0.7107, 0.7032, 0.6704], ["Zr", 0.2666, 0.5521, 0.5264], ["Zr", 0.9183, 0.8567, 0.5088], ["O", 0.6187, 0.4152, 0.8461], ["O", 0.3685, 0.3741, 0.5643], ["O", 0.3979, 0.8329, 0.3821], ["Zr", 0.9485, 0.6216, 0.5777], ["O", 0.4989, 0.2781, 0.6497], ["Zr", 0.5762, 0.5041, 0.3848], ["O", 0.7867, 0.9813, 0.3443], ["Zr", 0.7288, 0.3647, 0.6493], ["La", 0.944, 0.3824, 0.3348], ["O", 0.4103, 0.2067, 0.2649], ["Zr", 0.1735, 0.2995, 0.4011], ["Zr", 0.4661, 0.14, 0.7159], ["O", 0.3093, 0.2253, 0.8578], ["O", 0.2811, 0.7329, 0.8199], ["O", 0.0458, 0.4303, 0.8016], ["O", 0.7171, 0.2994, 0.2663], ["Zr", 0.4277, 0.4202, 0.8244], ["Zr", 0.1753, 0.224, 0.5442], ["O", 0.5302, 0.0876, 0.8658], ["O", 0.2764, 0.1037, 0.5612], ["O", 0.0684, 0.9027, 0.8346], ["La", 0.1129, 0.7485, 0.7539], ["O", 0.6459, 0.1727, 0.6178], ["O", 0.9711, 0.2154, 0.3926], ["O", 0.9862, 0.0503, 0.5354], ["Zr", 0.7056, 0.9721, 0.7539], ["O", 0.702, 0.1853, 0.377], ["O", 0.2621, 0.6419, 0.4471], ["O", 0.1304, 0.9561, 0.7143], ["Zr", 0.2147, 0.0978, 0.7978], ["Zr", 0.2203, 0.0765, 0.2792], ["H", 0.0147, 0.2731, 0.2311], ["H", 0.6562, 0.9122, 0.2403], ["H", 0.7316, 0.2592, 0.2327], ["H", 0.832, 0.479, 0.2529], ["H", 0.6206, 0.4219, 0.8875], ["H", 0.0896, 0.8899, 0.8733], ["H", 0.5353, 0.6688, 0.8647], ["H", 0.4777, 0.134, 0.8732]]}, "structure_after_r2scan": {"lattice_angstrom": [[11.424, 0.0, 0.0], [-5.712, 9.894, 0.0], [0.0, 0.0, 23.388]], "sites_fractional": [["W", 0.2191, 0.7442, 0.0471], ["Se", 0.8852, 0.4122, 0.9753], ["Se", 0.8864, 0.4111, 0.1186], ["W", 0.3858, 0.0776, 0.0472], ["Se", 0.0522, 0.7446, 0.976], ["Se", 0.0534, 0.7452, 0.1191], ["W", 0.2202, 0.2451, 0.0473], ["Se", 0.8848, 0.911, 0.9758], ["Se", 0.8859, 0.9119, 0.1183], ["W", 0.3846, 0.5774, 0.0469], ["Se", 0.0535, 0.2448, 0.9753], ["Se", 0.0534, 0.2465, 0.1178], ["W", 0.5527, 0.9124, 0.0477], ["Se", 0.2195, 0.5784, 0.9749], ["Se", 0.2183, 0.5776, 0.1186], ["W", 0.5526, 0.4123, 0.0486], ["Se", 0.2191, 0.0779, 0.9757], ["Se", 0.2204, 0.0779, 0.1187], ["W", 0.7179, 0.7455, 0.048], ["Se", 0.3872, 0.4116, 0.9762], ["Se", 0.3851, 0.4119, 0.1194], ["W", 0.8856, 0.0789, 0.0472], ["Se", 0.5515, 0.7459, 0.9767], ["Se", 0.5496, 0.7435, 0.1187], ["W", 0.7193, 0.2451, 0.047], ["Se", 0.3859, 0.9108, 0.9754], ["Se", 0.3853, 0.9111, 0.119], ["W", 0.8864, 0.5786, 0.048], ["Se", 0.5521, 0.2463, 0.9771], ["Se", 0.5525, 0.2441, 0.1191], ["W", 0.0526, 0.9115, 0.0474], ["Se", 0.7206, 0.5802, 0.9777], ["Se", 0.72, 0.5795, 0.1198], ["W", 0.0529, 0.4122, 0.0463], ["Se", 0.7192, 0.0783, 0.9755], ["Se", 0.7193, 0.0799, 0.1187], ["O", 0.7042, 0.9016, 0.2191], ["La", 0.8096, 0.7029, 0.8284], ["O", 0.1176, 0.7337, 0.6416], ["O", 0.396, 0.8093, 0.531], ["O", 0.3471, 0.0088, 0.3794], ["O", 0.6403, 0.5693, 0.7584], ["O", 0.7008, 0.7094, 0.5354], ["O", 0.1893, 0.8493, 0.4711], ["O", 0.3557, 0.4131, 0.3823], ["O", 0.579, 0.9348, 0.4507], ["Zr", 0.1592, 0.9639, 0.4116], ["O", 0.3766, 0.9963, 0.643], ["La", 0.7931, 0.3519, 0.8154], ["O", 0.437, 0.5979, 0.5086], ["Zr", 0.0921, 0.4664, 0.6506], ["O", 0.0847, 0.3246, 0.5812], ["O", 0.7591, 0.8803, 0.4533], ["O", 0.5856, 0.7864, 0.695], ["O", 0.1652, 0.3218, 0.4799], ["La", 0.8342, 0.1393, 0.5836], ["O", 0.5672, 0.3144, 0.3722], ["O", 0.9008, 0.3651, 0.7139], ["O", 0.057, 0.1178, 0.769], ["Zr", 0.1721, 0.9441, 0.6243], ["Zr", 0.9644, 0.9827, 0.6945], ["O", 0.9145, 0.2036, 0.2547], ["O", 0.1234, 0.3383, 0.6955], ["Zr", 0.3982, 0.9217, 0.4644], ["Zr", 0.4892, 0.1702, 0.5774], ["O", 0.9011, 0.6316, 0.5037], ["Zr", 0.3251, 0.5899, 0.3734], ["O", 0.6422, 0.2726, 0.7415], ["O", 0.8501, 0.8258, 0.6473], ["O", 0.6383, 0.9096, 0.58], ["O", 0.9081, 0.4259, 0.6095], ["O", 0.1784, 0.1118, 0.4601], ["O", 0.7555, 0.6184, 0.353], ["O", 0.7928, 0.1361, 0.7943], ["O", 0.799, 0.1941, 0.4914], ["O", 0.9169, 0.5906, 0.7995], ["O", 0.5023, 0.1141, 0.4959], ["O", 0.0927, 0.5801, 0.539], ["Zr", 0.5332, 0.1586, 0.3176], ["O", 0.2794, 0.5684, 0.6125], ["Zr", 0.9497, 0.7078, 0.3203], ["O", 0.6007, 0.49, 0.4597], ["O", 0.1476, 0.412, 0.3518], ["Zr", 0.305, 0.832, 0.3212], ["O", 0.1484, 0.865, 0.2798], ["Zr", 0.8679, 0.0022, 0.2658], ["O", 0.3254, 0.9944, 0.7844], ["O", 0.5178, 0.9703, 0.7387], ["La", 0.3364, 0.3589, 0.6664], ["O", 0.9477, 0.8402, 0.4187], ["O", 0.0988, 0.737, 0.3727], ["O", 0.541, 0.5513, 0.6292], ["O", 0.812, 0.8551, 0.7574], ["Zr", 0.9725, 0.2411, 0.7543], ["Zr", 0.2441, 0.5394, 0.7967], ["O", 0.8946, 0.8491, 0.3016], ["O", 0.6, 0.6414, 0.8682], ["O", 0.9153, 0.4758, 0.4125], ["La", 0.702, 0.3356, 0.4602], ["O", 0.5503, 0.6692, 0.3736], ["O", 0.4771, 0.9726, 0.2881], ["Zr", 0.7549, 0.8003, 0.3741], ["Zr", 0.0624, 0.6311, 0.4564], ["O", 0.7965, 0.5616, 0.6473], ["Zr", 0.7688, 0.0779, 0.4235], ["O", 0.3396, 0.5089, 0.8597], ["Zr", 0.542, 0.5027, 0.5441], ["O", 0.585, 0.8662, 0.8261], ["Zr", 0.4469, 0.9216, 0.8222], ["O", 0.1978, 0.6049, 0.7172], ["O", 0.1522, 0.0991, 0.3477], ["O", 0.3671, 0.4828, 0.7536], ["O", 0.0532, 0.073, 0.2286], ["O", 0.9154, 0.5454, 0.274], ["O", 0.1076, 0.0939, 0.6305], ["O", 0.3276, 0.1901, 0.7281], ["O", 0.6105, 0.364, 0.5508], ["O", 0.0262, 0.8385, 0.5667], ["La", 0.4224, 0.7985, 0.6374], ["O", 0.2947, 0.6593, 0.3005], ["Zr", 0.5809, 0.8033, 0.5102], ["O", 0.8515, 0.0788, 0.6912], ["Zr", 0.6839, 0.6762, 0.6843], ["Zr", 0.2263, 0.4978, 0.5269], ["Zr", 0.8892, 0.8326, 0.5075], ["O", 0.6397, 0.4316, 0.8531], ["O", 0.3441, 0.3586, 0.5617], ["O", 0.3611, 0.7847, 0.3957], ["Zr", 0.9579, 0.6269, 0.5868], ["O", 0.5129, 0.2785, 0.6535], ["Zr", 0.5539, 0.48, 0.3811], ["O", 0.7617, 0.9647, 0.3406], ["Zr", 0.7404, 0.3633, 0.6632], ["La", 0.9255, 0.3542, 0.333], ["O", 0.392, 0.1731, 0.2695], ["Zr", 0.1559, 0.2605, 0.3986], ["Zr", 0.4606, 0.1227, 0.7161], ["O", 0.3424, 0.2549, 0.8415], ["O", 0.2801, 0.7336, 0.8201], ["O", 0.0524, 0.394, 0.8128], ["O", 0.7025, 0.2802, 0.2673], ["Zr", 0.4665, 0.4605, 0.8215], ["Zr", 0.1562, 0.1792, 0.5419], ["O", 0.5491, 0.1152, 0.8584], ["O", 0.2836, 0.0944, 0.5649], ["O", 0.0692, 0.8972, 0.8356], ["La", 0.1141, 0.7409, 0.7534], ["O", 0.6598, 0.1803, 0.6188], ["O", 0.9569, 0.184, 0.3896], ["O", 0.9536, 0.0298, 0.5318], ["Zr", 0.6903, 0.9458, 0.7533], ["O", 0.7025, 0.1814, 0.3775], ["O", 0.2026, 0.5655, 0.4465], ["O", 0.1097, 0.928, 0.7104], ["Zr", 0.2151, 0.0968, 0.7973], ["Zr", 0.1949, 0.0581, 0.27], ["H", 0.9919, 0.2432, 0.2295], ["H", 0.6199, 0.8899, 0.2341], ["H", 0.7169, 0.2392, 0.2339], ["H", 0.8287, 0.4774, 0.2581], ["H", 0.6143, 0.3981, 0.8917], ["H", 0.1018, 0.8755, 0.87], ["H", 0.5712, 0.7081, 0.8631], ["H", 0.4985, 0.1622, 0.8623]]}, "definitions": "The barrier for holes is the channel's valence edge less the insulator's, and that for electrons is the insulator's conduction edge less the channel's. By our own rule, the glass's valence edge passes over one filled level for every 20 anions, which in oxides usually puts it 0.2 to 0.7 eV under the highest, and with nitrogen can put it further. Its conduction edge passes over up to as many empty levels that are spread over fewer than ten atoms.", "run_times": ["r²SCAN and HSE06 on the channel in our DFT code, 2 runs (3 to 12 atoms): 24 to 45 s each on 16 vCPUs (AMD EPYC, Intel Xeon).", "melt, quench and vibrations of the glass with PET-MAD, 6 runs (87 atoms): 1,608 to 2,473 s each on 4 vCPUs (AMD EPYC).", "r²SCAN relaxation of the glass in our DFT code, 6 runs (87 atoms): 138 to 310 s each on 16 vCPUs (AMD EPYC, Intel Xeon).", "levels of the glass in our DFT code, once with HSE06 and twice with dielectric-dependent PBE0, 6 runs (87 atoms): 218 to 367 s each on 16 vCPUs (AMD EPYC, Intel Xeon).", "melt and quench of the film with PET-MAD, 16 runs (128 atoms): 1,091 to 3,009 s each on 4 vCPUs (AMD EPYC, Intel Xeon).", "relaxation of the sheet on the film with PET-MAD and D3, 16 runs (164 atoms): 235 to 775 s each on 4 vCPUs (AMD EPYC, Intel Xeon).", "r²SCAN+rVV10 relaxation of the stack in our DFT code, 16 runs (164 atoms): 88 to 210 s each on 16 vCPUs (AMD EPYC, Intel Xeon)."]}